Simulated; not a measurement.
{"formula": "LaNiZn2", "space_group": "R3m", "property": "plasma frequency and Fermi velocity", "method": {"name": "r²SCAN", "program": "The DFT code and BoltzTraP2 26.3.1", "known_error": "In our tests on 28 metals, its plasma frequencies missed the measured ones by 13% in the median and were mostly too high, most of all in the magnets Fe and FeSn, at 1.7 and 2.6 times the measured."}, "notes": ["BoltzTraP2 interpolated the bands from 280 irreducible k-points. The sums over the Fermi surface are at 300 K, without spin–orbit coupling. The plasma frequency is Drude's, unscreened. All electrons are taken to have one mean free path λ, which isn't calculated. Correlations that make electrons heavier are left out."], "structure": {"cell": {"a": 4.279, "c": 14.818}, "sites": [["La", "3a", 0, 0, 0], ["Ni", "3a", 0, 0, 0.1852], ["Zn", "3a", 0, 0, 0.5185], ["Zn", "3a", 0, 0, 0.7998]], "relaxed_in": "r²SCAN", "starting_structure": "a calculated one from the Alexandria database"}, "values": {"plasma_frequency_eV": 4.32, "rms_fermi_velocity_1e5_m_per_s": 4.27, "resistivity_times_mean_free_path_1e-16_ohm_m2": 13.1, "lowest_plasma_frequency_eV": 2.8, "highest_plasma_frequency_eV": 4.9, "resistivity_times_mean_free_path_along_best_axis_1e-16_ohm_m2": 10.5, "resistivity_times_mean_free_path_along_worst_axis_1e-16_ohm_m2": 25.8}, "ground_state": {"method": "r²SCAN", "program": "dft", "energy_above_hull_meV_per_atom": 72, "magnetic_order": "none"}, "notes_on_the_results": {"notes": ["The plasma frequency is 4.90 eV in the ab plane and 2.80 along c, with a root mean square of 4.32. On their own k-mesh, these sums have 0.77 states per eV and atom at the Fermi level.", "The resistivity times λ is 10.5 × 10⁻¹⁶ Ω m² in the ab plane and 25.8 along c, with a harmonic mean of 13.1.", "The remaining notes are on the crystal's structure and ground state.", "The crystal lies 72 meV per atom above another structure of this formula, one built by analogy with a form of LaMg₂Ni, in space group Cmcm."]}, "run_times": {"this_property": ["r²SCAN single point with band energies, 3 runs (4 atoms, 675 k-points): from 17 s (bands at 146 k-points) to 25 s (bands at 320 k-points) on 4 vCPUs (Intel Xeon), summing to 64 s.", "BoltzTraP2, band interpolation and Boltzmann transport, 2 runs (4 atoms, 3 bands): 8 s (280 irreducible k-points) and 9 s (146 irreducible k-points) on 4 vCPUs (AMD EPYC).", "Together these used 5.4 vCPU-minutes."]}}